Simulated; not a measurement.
{"material": "amorphous La₀.₈Y₀.₂O₁.₀₉N₀.₂₇ on InAs", "family": "amorphous insulators on silicon, germanium and other cubic channels", "design": {"channel": "InAs", "host": "La", "guest": "Y", "share": 0.2, "nitrogen": 0.2}, "what": "one periodic stack of amorphous La₀.₈Y₀.₂O₁.₀₉N₀.₂₇ and InAs(001), with two interfaces", "formula": "In48La48Y12As40N18O75", "method": "A stack is periodic, with two abrupt interfaces on InAs(001), and has no native oxide, interlayer, hydrogen or fixed charge. Both of the channel's faces end in In. The insulator has just enough extra anions to take the electrons of the faces' cut bonds. The insulator was melted and quenched between the faces by the learned potential PET-MAD, with every mass set to 25 u, under restraints that keep the channel whole, its back bonds free of anions, the anions apart and the film unpolarised. Then r²SCAN relaxed it for up to about eight steps at one k-point, with the channel's inner planes held, and lined up the two sides by the potentials at their atoms. The insulator's edges are medians over 6 cells of the glass alone, which PET-MAD quenched and r²SCAN relaxed. They are from PBE0 with 1/ε∞ of exact exchange, in one snapshot of PET-MAD's zero-point and 300 K vibrations. The channel's edges are HSE06's at r²SCAN's lattice, with the valence edge raised as spin–orbit coupling raises r²SCAN's. The code is our DFT code, but for the channel's lattice and spin–orbit shift and the glass's ε∞, which are VASP's.", "check_against_measurements": {"summary": "This method failed its check, against internal photoemission from one group on 12 channels and photoemission from seven groups on silicon. Between channels, a change in the insulator's conduction edge over the channel's valence edge was 0.68 eV off (root mean square), where 0.5 was allowed and predicting no change gives 0.70. A change of insulator was 0.69 eV off for electrons, against 0.64, and 0.87 for holes, against 0.92. Without silica, both were about twice as far off as predicting no change. Against internal photoemission, the conduction edges of insulators other than silica lay 0.5 eV too low on silicon, on average, and 0.5 eV too high on germanium. Barriers for holes were 0.7 eV too high on average, and Al₂O₃'s and HfO₂'s on silicon 0.9 to 2.3 eV too high. Nine of the alloy channels weren't compared, SiGe among them. The channel's gap, which the barrier for electrons subtracts, is unchecked, as are the density, the permittivity and the bonds.", "properties": {}}, "caveats": ["The potential feels no long-range field, and it sets where the ions near the interface end up, and so the interface's dipole. Melting eight pairs again in r²SCAN moved their mean barriers by up to 0.7 eV, and the standard errors leave that out.", "A stack has a gap if r²SCAN gives it over 0.3 eV at its one k-point. The others are averaged in, and the mean is unsound if they are the majority.", "By our own rule, a cell is partly crystallised if its cations' strongest Bragg peak is over half a perfect crystal's. Glassy ones have 0.15 to 0.4 of it, and some lie between.", "The hybrid's gaps of these glasses can miss those of real films by about 2 eV either way. Silica's is 9.9 eV against a measured 8.9 (Afanas'ev and Stesmans, 2000)."], "this_stack": {"electron_barrier_ev": 2.541, "hole_barrier_ev": 0.511, "r2scan_gap_at_one_k_point_ev": 0.49}, "mean_of_all_stacks": {"electron_barrier_ev": 2.286, "hole_barrier_ev": 0.764, "percent_with_a_gap": 70.0}, "partly_crystallised": false, "strongest_bragg_peak_of_the_cations": 0.242, "mean_atom_of_the_channel_faces": {"bonds_to_insulator_anions": 2.0, "bonds_to_insulator_cations": 0.0, "bonds_along_the_face": 0.0, "share_with_under_four_bonds": 0.125}, "largest_force_left_ev_angstrom": 0.185, "quench_ps": 14.1, "structure_from_learned_potential": {"lattice_angstrom": [[12.219, 0.0, 0.0], [0.0, 12.219, 0.0], [0.0, 0.0, 35.385]], "sites_fractional": [["In", 0.0387, 0.0513, 0.4378], ["In", 0.2041, 0.2058, 0.4261], ["In", 0.9484, 0.4641, 0.4365], ["In", 0.2863, 0.79, 0.4238], ["In", 0.5313, 0.0182, 0.4306], ["In", 0.7458, 0.2478, 0.437], ["In", 0.5345, 0.5531, 0.4337], ["In", 0.7336, 0.7509, 0.4404], ["As", 0.1101, 0.3783, 0.3901], ["As", 0.3801, 0.129, 0.3886], ["As", 0.1198, 0.8852, 0.3907], ["As", 0.3804, 0.6285, 0.3875], ["As", 0.6209, 0.3839, 0.3923], ["As", 0.8768, 0.1283, 0.3922], ["As", 0.6365, 0.8757, 0.3889], ["As", 0.8684, 0.63, 0.3936], ["In", 0.9948, 0.2479, 0.3453], ["In", 0.2533, 0.0026, 0.3457], ["In", 0.9985, 0.7487, 0.3474], ["In", 0.2458, 0.4972, 0.3456], ["In", 0.5026, 0.2569, 0.3461], ["In", 0.7579, 0.0048, 0.3463], ["In", 0.5065, 0.7563, 0.3447], ["In", 0.7501, 0.5029, 0.3473], ["As", 0.125, 0.125, 0.3021], ["As", 0.375, 0.375, 0.3021], ["As", 0.125, 0.625, 0.3021], ["As", 0.375, 0.875, 0.3021], ["As", 0.625, 0.125, 0.3021], ["As", 0.875, 0.375, 0.3021], ["As", 0.625, 0.625, 0.3021], ["As", 0.875, 0.875, 0.3021], ["In", 0.0, 0.0, 0.259], ["In", 0.25, 0.25, 0.259], ["In", 0.0, 0.5, 0.259], ["In", 0.25, 0.75, 0.259], ["In", 0.5, 0.0, 0.259], ["In", 0.75, 0.25, 0.259], ["In", 0.5, 0.5, 0.259], ["In", 0.75, 0.75, 0.259], ["As", 0.125, 0.375, 0.2158], ["As", 0.375, 0.125, 0.2158], ["As", 0.125, 0.875, 0.2158], ["As", 0.375, 0.625, 0.2158], ["As", 0.625, 0.375, 0.2158], ["As", 0.875, 0.125, 0.2158], ["As", 0.625, 0.875, 0.2158], ["As", 0.875, 0.625, 0.2158], ["In", 0.0, 0.25, 0.1727], ["In", 0.25, 0.0, 0.1727], ["In", 0.0, 0.75, 0.1727], ["In", 0.25, 0.5, 0.1727], ["In", 0.5, 0.25, 0.1727], ["In", 0.75, 0.0, 0.1727], ["In", 0.5, 0.75, 0.1727], ["In", 0.75, 0.5, 0.1727], ["As", 0.125, 0.125, 0.1295], ["As", 0.375, 0.375, 0.1295], ["As", 0.125, 0.625, 0.1295], ["As", 0.375, 0.875, 0.1295], ["As", 0.625, 0.125, 0.1295], ["As", 0.875, 0.375, 0.1295], ["As", 0.625, 0.625, 0.1295], ["As", 0.875, 0.875, 0.1295], ["In", 0.0103, 0.992, 0.0861], ["In", 0.2531, 0.2484, 0.0866], ["In", 0.007, 0.4943, 0.0878], ["In", 0.2557, 0.7461, 0.0832], ["In", 0.5066, 0.9926, 0.0888], ["In", 0.7558, 0.2463, 0.0859], ["In", 0.5035, 0.4976, 0.0847], ["In", 0.7473, 0.7485, 0.0872], ["As", 0.1305, 0.3734, 0.0414], ["As", 0.3882, 0.1189, 0.0451], ["As", 0.1158, 0.862, 0.0371], ["As", 0.4116, 0.647, 0.0391], ["As", 0.62, 0.3472, 0.0376], ["As", 0.9099, 0.1424, 0.0442], ["As", 0.6302, 0.8789, 0.0419], ["As", 0.8714, 0.614, 0.0447], ["In", 0.0325, 0.2386, 0.9869], ["In", 0.2727, 0.9854, 0.0047], ["In", 0.9333, 0.7694, 0.9979], ["In", 0.2847, 0.5002, 0.0116], ["In", 0.5439, 0.1727, 0.9949], ["In", 0.7808, 0.0061, 0.0123], ["In", 0.5059, 0.8077, 0.9838], ["In", 0.7702, 0.4627, 0.0045], ["Y", 0.0488, 0.571, 0.8472], ["O", 0.6821, 0.5888, 0.8601], ["O", 0.1512, 0.3501, 0.6116], ["La", 0.3394, 0.4899, 0.8623], ["La", 0.8412, 0.7844, 0.7001], ["O", 0.2576, 0.8217, 0.5653], ["La", 0.2545, 0.7299, 0.9288], ["La", 0.3147, 0.5287, 0.6503], ["N", 0.7943, 0.2969, 0.7185], ["La", 0.3625, 0.8679, 0.5086], ["O", 0.6855, 0.8999, 0.6806], ["La", 0.8087, 0.9953, 0.51], ["O", 0.5273, 0.4074, 0.7327], ["O", 0.7973, 0.1081, 0.6528], ["La", 0.2385, 0.0721, 0.8162], ["La", 0.8963, 0.7498, 0.5772], ["O", 0.4343, 0.4708, 0.4729], ["O", 0.8534, 0.3009, 0.5886], ["La", 0.002, 0.7734, 0.4742], ["O", 0.0913, 0.3238, 0.7394], ["O", 0.5389, 0.9208, 0.5257], ["N", 0.5848, 0.8207, 0.93], ["N", 0.4493, 0.8747, 0.7115], ["La", 0.8097, 0.6021, 0.9098], ["N", 0.6265, 0.473, 0.5496], ["Y", 0.9979, 0.8374, 0.8616], ["N", 0.3524, 0.8798, 0.9665], ["O", 0.1051, 0.8578, 0.9102], ["La", 0.71, 0.9581, 0.6126], ["La", 0.7185, 0.4884, 0.7231], ["La", 0.0378, 0.5055, 0.964], ["O", 0.9083, 0.9778, 0.7106], ["O", 0.0558, 0.6231, 0.5979], ["O", 0.86, 0.2485, 0.8693], ["La", 0.6689, 0.3966, 0.839], ["La", 0.9047, 0.3107, 0.7695], ["O", 0.4399, 0.2702, 0.5341], ["Y", 0.0961, 0.3716, 0.6759], ["Y", 0.4514, 0.5401, 0.7725], ["N", 0.6217, 0.1395, 0.4631], ["O", 0.5055, 0.937, 0.6173], ["Y", 0.2982, 0.2598, 0.9508], ["La", 0.2313, 0.4939, 0.4629], ["O", 0.2836, 0.7472, 0.6578], ["La", 0.438, 0.5137, 0.5392], ["La", 0.2499, 0.2724, 0.5316], ["O", 0.4954, 0.6129, 0.641], ["Y", 0.5006, 0.2106, 0.8813], ["O", 0.898, 0.6866, 0.8586], ["N", 0.2396, 0.4628, 0.5248], ["O", 0.4489, 0.1565, 0.946], ["Y", 0.6224, 0.7655, 0.5261], ["O", 0.8432, 0.5629, 0.5672], ["O", 0.1286, 0.3339, 0.9453], ["La", 0.0992, 0.7147, 0.6527], ["O", 0.301, 0.2236, 0.7764], ["N", 0.2782, 0.2924, 0.4694], ["O", 0.9459, 0.6648, 0.9514], ["O", 0.4301, 0.6829, 0.8133], ["La", 0.7277, 0.9419, 0.9221], ["La", 0.5026, 0.23, 0.7688], ["O", 0.7284, 0.6384, 0.6739], ["La", 0.4007, 0.7682, 0.6034], ["La", 0.7871, 0.6822, 0.8006], ["La", 0.5132, 0.8543, 0.7753], ["O", 0.1794, 0.1146, 0.9733], ["O", 0.3173, 0.5895, 0.5914], ["O", 0.1155, 0.0417, 0.6054], ["La", 0.233, 0.1791, 0.6287], ["O", 0.1471, 0.551, 0.6846], ["La", 0.5048, 0.3071, 0.6693], ["O", 0.8209, 0.8363, 0.7688], ["O", 0.8889, 0.3636, 0.9733], ["O", 0.63, 0.8452, 0.8307], ["O", 0.6273, 0.3315, 0.9061], ["Y", 0.8181, 0.2926, 0.6534], ["La", 0.6781, 0.2921, 0.5716], ["La", 0.7642, 0.5238, 0.5068], ["O", 0.0689, 0.9742, 0.8289], ["N", 0.0883, 0.1827, 0.6721], ["N", 0.0377, 0.7822, 0.5351], ["N", 0.5905, 0.2196, 0.8252], ["O", 0.2952, 0.0519, 0.5359], ["N", 0.0676, 0.7273, 0.8057], ["La", 0.4736, 0.0776, 0.5654], ["O", 0.8554, 0.1122, 0.7885], ["La", 0.6787, 0.5616, 0.6112], ["La", 0.0644, 0.6076, 0.7509], ["O", 0.4548, 0.7064, 0.5393], ["Y", 0.198, 0.1716, 0.7226], ["La", 0.1127, 0.9595, 0.5485], ["O", 0.9372, 0.8218, 0.6419], ["La", 0.9997, 0.914, 0.765], ["O", 0.0196, 0.4686, 0.7969], ["O", 0.9661, 0.4838, 0.8984], ["O", 0.44, 0.1652, 0.6266], ["La", 0.2657, 0.8898, 0.7171], ["La", 0.9875, 0.436, 0.5881], ["La", 0.0406, 0.989, 0.95], ["O", 0.3842, 0.345, 0.903], ["O", 0.0699, 0.7836, 0.7174], ["O", 0.1532, 0.0275, 0.7523], ["N", 0.8703, 0.9102, 0.9718], ["O", 0.8598, 0.9493, 0.5699], ["O", 0.583, 0.659, 0.7474], ["O", 0.6602, 0.0975, 0.5698], ["O", 0.6066, 0.058, 0.8894], ["O", 0.7647, 0.4525, 0.7866], ["O", 0.6901, 0.1043, 0.9704], ["La", 0.0457, 0.3114, 0.8859], ["La", 0.5168, 0.4559, 0.9443], ["O", 0.2017, 0.6375, 0.8726], ["O", 0.8714, 0.6208, 0.7414], ["La", 0.5633, 0.7377, 0.6862], ["N", 0.6321, 0.6412, 0.471], ["O", 0.0401, 0.5671, 0.473], ["O", 0.943, 0.4224, 0.6508], ["O", 0.1678, 0.4182, 0.8535], ["O", 0.088, 0.212, 0.8276], ["O", 0.3556, 0.1007, 0.8677], ["N", 0.9923, 0.9819, 0.4888], ["La", 0.7448, 0.0779, 0.7193], ["N", 0.8266, 0.3769, 0.4672], ["Y", 0.4744, 0.0229, 0.6724], ["Y", 0.1784, 0.3654, 0.7924], ["O", 0.3025, 0.0593, 0.6865], ["O", 0.5577, 0.1565, 0.7031], ["La", 0.5375, 0.7183, 0.8713], ["O", 0.5947, 0.0362, 0.7705], ["O", 0.4873, 0.4384, 0.82], ["O", 0.3032, 0.3421, 0.6734], ["O", 0.2702, 0.5179, 0.7807], ["O", 0.8673, 0.9639, 0.8721], ["O", 0.4294, 0.5894, 0.9099], ["O", 0.4017, 0.9031, 0.4461], ["O", 0.204, 0.5824, 0.9671], ["O", 0.6961, 0.521, 0.9557], ["La", 0.1768, 0.649, 0.5465], ["La", 0.6843, 0.0429, 0.8256], ["La", 0.471, 0.2799, 0.4681], ["N", 0.6583, 0.3714, 0.6347], ["Y", 0.9444, 0.1054, 0.8399], ["La", 0.4285, 0.9706, 0.9113], ["O", 0.9647, 0.1589, 0.9359], ["O", 0.3267, 0.9043, 0.7854], ["O", 0.2391, 0.729, 0.478], ["O", 0.6888, 0.7604, 0.5839], ["La", 0.9776, 0.0357, 0.651], ["N", 0.7998, 0.8058, 0.4941], ["La", 0.7845, 0.2465, 0.9308], ["O", 0.3781, 0.3817, 0.9834], ["O", 0.3585, 0.821, 0.8789], ["La", 0.2602, 0.7612, 0.8239]]}, "structure_after_r2scan": {"lattice_angstrom": [[12.219, 0.0, 0.0], [0.0, 12.219, 0.0], [0.0, 0.0, 35.385]], "sites_fractional": [["In", 0.0114, 0.0379, 0.4356], ["In", 0.2146, 0.2244, 0.4197], ["In", 0.9404, 0.4614, 0.4374], ["In", 0.2809, 0.7846, 0.4233], ["In", 0.5264, 0.0111, 0.4338], ["In", 0.7352, 0.2461, 0.4385], ["In", 0.528, 0.5452, 0.4346], ["In", 0.7262, 0.7449, 0.4417], ["As", 0.1016, 0.3813, 0.3876], ["As", 0.3793, 0.1224, 0.3877], ["As", 0.117, 0.8867, 0.3901], ["As", 0.379, 0.6266, 0.3868], ["As", 0.6176, 0.3813, 0.3918], ["As", 0.8689, 0.1336, 0.3905], ["As", 0.6328, 0.874, 0.3899], ["As", 0.8644, 0.6278, 0.3934], ["In", 0.9926, 0.2458, 0.3438], ["In", 0.2504, 0.9996, 0.345], ["In", 0.9951, 0.7461, 0.3477], ["In", 0.2471, 0.4977, 0.3453], ["In", 0.5009, 0.2557, 0.3461], ["In", 0.754, 0.0002, 0.3463], ["In", 0.5051, 0.755, 0.3451], ["In", 0.7476, 0.5004, 0.3475], ["As", 0.125, 0.125, 0.3021], ["As", 0.375, 0.375, 0.3021], ["As", 0.125, 0.625, 0.3021], ["As", 0.375, 0.875, 0.3021], ["As", 0.625, 0.125, 0.3021], ["As", 0.875, 0.375, 0.3021], ["As", 0.625, 0.625, 0.3021], ["As", 0.875, 0.875, 0.3021], ["In", 0.0, 0.0, 0.259], ["In", 0.25, 0.25, 0.259], ["In", 0.0, 0.5, 0.259], ["In", 0.25, 0.75, 0.259], ["In", 0.5, 0.0, 0.259], ["In", 0.75, 0.25, 0.259], ["In", 0.5, 0.5, 0.259], ["In", 0.75, 0.75, 0.259], ["As", 0.125, 0.375, 0.2158], ["As", 0.375, 0.125, 0.2158], ["As", 0.125, 0.875, 0.2158], ["As", 0.375, 0.625, 0.2158], ["As", 0.625, 0.375, 0.2158], ["As", 0.875, 0.125, 0.2158], ["As", 0.625, 0.875, 0.2158], ["As", 0.875, 0.625, 0.2158], ["In", 0.0, 0.25, 0.1727], ["In", 0.25, 0.0, 0.1727], ["In", 0.0, 0.75, 0.1727], ["In", 0.25, 0.5, 0.1727], ["In", 0.5, 0.25, 0.1727], ["In", 0.75, 0.0, 0.1727], ["In", 0.5, 0.75, 0.1727], ["In", 0.75, 0.5, 0.1727], ["As", 0.125, 0.125, 0.1295], ["As", 0.375, 0.375, 0.1295], ["As", 0.125, 0.625, 0.1295], ["As", 0.375, 0.875, 0.1295], ["As", 0.625, 0.125, 0.1295], ["As", 0.875, 0.375, 0.1295], ["As", 0.625, 0.625, 0.1295], ["As", 0.875, 0.875, 0.1295], ["In", 0.0098, 0.992, 0.0856], ["In", 0.2538, 0.2482, 0.0863], ["In", 0.0059, 0.4955, 0.0871], ["In", 0.2561, 0.7453, 0.0828], ["In", 0.5047, 0.9939, 0.088], ["In", 0.7548, 0.2467, 0.086], ["In", 0.5037, 0.4973, 0.0842], ["In", 0.7462, 0.7496, 0.0866], ["As", 0.1304, 0.3729, 0.0423], ["As", 0.3836, 0.1179, 0.0447], ["As", 0.1165, 0.8608, 0.0378], ["As", 0.4124, 0.6475, 0.0394], ["As", 0.6158, 0.3461, 0.0392], ["As", 0.9092, 0.1449, 0.0458], ["As", 0.628, 0.8795, 0.0416], ["As", 0.8709, 0.6172, 0.0444], ["In", 0.0276, 0.2414, 0.9879], ["In", 0.268, 0.9859, 0.0026], ["In", 0.9363, 0.7747, 0.9982], ["In", 0.2839, 0.4993, 0.012], ["In", 0.5359, 0.1738, 0.9942], ["In", 0.7779, 0.0117, 0.0131], ["In", 0.5063, 0.8075, 0.982], ["In", 0.7696, 0.4606, 0.0069], ["Y", 0.0427, 0.5689, 0.8486], ["O", 0.6835, 0.5872, 0.8609], ["O", 0.1431, 0.3457, 0.6086], ["La", 0.3293, 0.49, 0.8633], ["La", 0.8325, 0.7754, 0.6998], ["O", 0.2494, 0.8128, 0.5654], ["La", 0.252, 0.7306, 0.9291], ["La", 0.3069, 0.5233, 0.6502], ["N", 0.7868, 0.2921, 0.7192], ["La", 0.3576, 0.8556, 0.508], ["O", 0.6759, 0.8935, 0.6807], ["La", 0.7892, 0.9976, 0.5144], ["O", 0.5157, 0.3995, 0.7349], ["O", 0.789, 0.1033, 0.6524], ["La", 0.2285, 0.0677, 0.8155], ["La", 0.8882, 0.7473, 0.5775], ["O", 0.425, 0.4611, 0.4722], ["O", 0.8367, 0.3001, 0.5882], ["La", 0.9886, 0.7692, 0.4751], ["O", 0.0837, 0.327, 0.7398], ["O", 0.5356, 0.9141, 0.5222], ["N", 0.5922, 0.8137, 0.9301], ["N", 0.4399, 0.8738, 0.7121], ["La", 0.803, 0.6114, 0.9117], ["N", 0.6147, 0.4592, 0.55], ["Y", 0.9993, 0.834, 0.8632], ["N", 0.354, 0.8806, 0.9661], ["O", 0.1075, 0.8613, 0.9107], ["La", 0.6999, 0.95, 0.614], ["La", 0.7052, 0.4819, 0.7217], ["La", 0.0341, 0.5089, 0.9638], ["O", 0.8981, 0.9697, 0.7109], ["O", 0.0428, 0.6196, 0.5987], ["O", 0.8484, 0.2471, 0.8701], ["La", 0.6611, 0.396, 0.8392], ["La", 0.8944, 0.3083, 0.7697], ["O", 0.4182, 0.2662, 0.5365], ["Y", 0.0864, 0.3681, 0.676], ["Y", 0.4439, 0.5363, 0.7734], ["N", 0.6113, 0.1394, 0.4639], ["O", 0.4958, 0.9323, 0.6168], ["Y", 0.2914, 0.2603, 0.9511], ["La", 0.2212, 0.499, 0.4628], ["O", 0.2818, 0.7357, 0.6582], ["La", 0.4303, 0.5085, 0.5397], ["La", 0.2265, 0.2831, 0.5353], ["O", 0.4889, 0.6045, 0.6393], ["Y", 0.4895, 0.2119, 0.8813], ["O", 0.8973, 0.6861, 0.8609], ["N", 0.229, 0.4612, 0.524], ["O", 0.4398, 0.1538, 0.9462], ["Y", 0.6174, 0.7599, 0.5264], ["O", 0.8302, 0.5614, 0.5667], ["O", 0.1236, 0.3348, 0.9461], ["La", 0.0946, 0.7123, 0.6532], ["O", 0.2882, 0.2211, 0.7774], ["N", 0.2579, 0.283, 0.471], ["O", 0.9492, 0.6735, 0.9512], ["O", 0.4276, 0.6856, 0.8116], ["La", 0.723, 0.9493, 0.9234], ["La", 0.4921, 0.2203, 0.768], ["O", 0.7153, 0.6319, 0.674], ["La", 0.3942, 0.7611, 0.6035], ["La", 0.8044, 0.6597, 0.7995], ["La", 0.5094, 0.851, 0.7751], ["O", 0.1723, 0.1127, 0.9728], ["O", 0.3077, 0.5821, 0.5912], ["O", 0.1088, 0.037, 0.605], ["La", 0.2234, 0.175, 0.6294], ["O", 0.1408, 0.5468, 0.6845], ["La", 0.4925, 0.3021, 0.6707], ["O", 0.8134, 0.8195, 0.7689], ["O", 0.892, 0.3643, 0.9788], ["O", 0.607, 0.8618, 0.8344], ["O", 0.615, 0.3301, 0.9058], ["Y", 0.8099, 0.2864, 0.6545], ["La", 0.6589, 0.2828, 0.5759], ["La", 0.7523, 0.5089, 0.5087], ["O", 0.0592, 0.9705, 0.8283], ["N", 0.0767, 0.1802, 0.6719], ["N", 0.0302, 0.7793, 0.5343], ["N", 0.5785, 0.2198, 0.8248], ["O", 0.2941, 0.0287, 0.5344], ["N", 0.0581, 0.7215, 0.8053], ["La", 0.4628, 0.0694, 0.5653], ["O", 0.8469, 0.1051, 0.7899], ["La", 0.6707, 0.5555, 0.6127], ["La", 0.0636, 0.5999, 0.7502], ["O", 0.4509, 0.6999, 0.5395], ["Y", 0.1889, 0.1719, 0.7223], ["La", 0.1112, 0.955, 0.5483], ["O", 0.9289, 0.8172, 0.6417], ["La", 0.9908, 0.9073, 0.7651], ["O", 0.0085, 0.4676, 0.7986], ["O", 0.9547, 0.4829, 0.9006], ["O", 0.4339, 0.1626, 0.6261], ["La", 0.2581, 0.8885, 0.7185], ["La", 0.9734, 0.4331, 0.5887], ["La", 0.0285, 0.9955, 0.946], ["O", 0.376, 0.3459, 0.9042], ["O", 0.0649, 0.778, 0.717], ["O", 0.1448, 0.0266, 0.7524], ["N", 0.8666, 0.9144, 0.9736], ["O", 0.851, 0.9461, 0.5707], ["O", 0.5674, 0.6505, 0.7447], ["O", 0.6525, 0.0857, 0.5669], ["O", 0.5977, 0.0615, 0.891], ["O", 0.7554, 0.4537, 0.786], ["O", 0.6863, 0.111, 0.9718], ["La", 0.0338, 0.3111, 0.8869], ["La", 0.511, 0.4566, 0.9435], ["O", 0.1915, 0.6396, 0.8739], ["O", 0.8728, 0.6081, 0.7385], ["La", 0.5494, 0.7337, 0.6856], ["N", 0.6263, 0.6328, 0.4717], ["O", 0.0336, 0.5638, 0.4728], ["O", 0.9331, 0.4177, 0.6505], ["O", 0.1578, 0.4164, 0.855], ["O", 0.0772, 0.2106, 0.8287], ["O", 0.3456, 0.0994, 0.8681], ["N", 0.9851, 0.9851, 0.4887], ["La", 0.7362, 0.0712, 0.7195], ["N", 0.8257, 0.3678, 0.468], ["Y", 0.4641, 0.0191, 0.6719], ["Y", 0.1671, 0.3607, 0.7943], ["O", 0.2928, 0.0579, 0.6865], ["O", 0.5485, 0.1506, 0.7028], ["La", 0.5349, 0.7162, 0.8695], ["O", 0.5893, 0.0344, 0.7704], ["O", 0.4826, 0.4509, 0.8242], ["O", 0.2864, 0.3327, 0.6747], ["O", 0.2631, 0.5162, 0.7855], ["O", 0.8795, 0.9653, 0.8805], ["O", 0.4234, 0.5907, 0.9107], ["O", 0.3938, 0.8987, 0.4451], ["O", 0.2025, 0.5817, 0.9684], ["O", 0.704, 0.4956, 0.9542], ["La", 0.1648, 0.6437, 0.5479], ["La", 0.6731, 0.0473, 0.8263], ["La", 0.4558, 0.2708, 0.4727], ["N", 0.6483, 0.3678, 0.6381], ["Y", 0.9369, 0.102, 0.841], ["La", 0.4242, 0.9693, 0.9085], ["O", 0.9557, 0.1688, 0.9371], ["O", 0.3193, 0.9027, 0.7863], ["O", 0.2356, 0.7149, 0.476], ["O", 0.6796, 0.7592, 0.5846], ["La", 0.969, 0.0289, 0.6512], ["N", 0.7915, 0.8069, 0.4942], ["La", 0.7763, 0.2627, 0.9323], ["O", 0.3774, 0.3794, 0.9843], ["O", 0.355, 0.8159, 0.8787], ["La", 0.2557, 0.7554, 0.8231]]}, "definitions": "The barrier for holes is the channel's valence edge less the insulator's, and that for electrons is the insulator's conduction edge less the channel's. By our own rule, the glass's valence edge passes over one filled level for every 20 anions, which in oxides usually puts it 0.2 to 0.7 eV under the highest, and with nitrogen can put it further. Its conduction edge passes over up to as many empty levels that are spread over fewer than ten atoms.", "run_times": ["r²SCAN and HSE06 on the channel's crystal in our DFT code (8 atoms): 52 s on 16 vCPUs (AMD EPYC).", "melt, quench and vibrations of the glass with PET-MAD, 6 runs (92 atoms): 670 to 2,050 s each on 4 vCPUs (AMD EPYC, Intel Xeon).", "r²SCAN relaxation of the glass in our DFT code, 6 runs (92 atoms): 387 to 1,083 s each on 16 vCPUs (AMD EPYC, Intel Xeon).", "levels of the glass in our DFT code, once with HSE06 and twice with dielectric-dependent PBE0, 6 runs (92 atoms): 293 to 588 s each on 16 vCPUs (AMD EPYC, Intel Xeon).", "melt and quench of the insulator on the channel with PET-MAD, 10 runs (241 atoms): 546 to 1,557 s each on 16 vCPUs (AMD EPYC, Intel Xeon).", "r²SCAN relaxation of the stack in our DFT code, 10 runs (241 atoms): 562 to 1,606 s each on 16 vCPUs (AMD EPYC, Intel Xeon)."]}